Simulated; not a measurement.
{"title": "A matched pair for the selective deposition of SiO₂: Si(OH)(OtBu)₃, with BuSH as the inhibitor, on W(110) and on Si₃N₄", "precursor": "Si(OH)(OtBu)₃ [tris(tert-butoxy)(hydroxy)silane]", "inhibitor": "BuSH [butanethiol]", "co-reactant": "H₂O [water]", "series": ["Selective deposition: each precursor, after BuSH [butanethiol], on two surfaces. The first is bare W(110), and the second is amorphous Si₃N₄ with 4.3 NH₂ and 4.3 NH per nm²"], "method": "Plane-wave PAW DFT, on periodic slabs. Learned potentials quenched any glass and proposed the poses and paths, and r²SCAN+rVV10 refined the lowest, so it gives the structures, bond lengths and charges. The other functionals' energies are single points on those structures, with hybrids only where the slab has a gap. A lower pose or path may exist, and only a few sorts of first reaction were searched. On a layer those were up to three sorts at what is left of the surface, and one attack on the inhibitor.", "known_errors": "Such calculations failed our test of whether they predict a measured selectivity. A kinetic rule, which we fixed beforehand, turned their energies into a call of growth on one surface, on the other, or with no selectivity. It was right for 22 of 50 published cases (44%), where always saying “no selectivity” is right for 25. Of the 25 selective cases it got 6 and had 3 backwards, and it called 9 of the other 25 selective. Where all the functionals agreed it was right for 19 of 38. On 24 further cases it got 11, as does that same guess. This tests the slabs, the energies and that rule together, and says nothing of any one energy's accuracy. The simpler comparisons of rates that are given here weren't tested themselves, and neither they nor the methods' agreement should be read as a forecast of whether or where a film grows. Each surface is one small, ideal patch, which is taken to stay as it is. A rate is that of the most reactive site that was found, however scarce, so a face with few such sites can seem as reactive as one with many. Steps, grain boundaries, dirt, later reactions, the precursor's decomposition in the gas and the growth of nuclei are left out, so a ratio of first steps' rates isn't a film's selectivity. This method's transition states missed our check against measurements: r²SCAN+rVV10 put 18 of 19, mostly of small molecules on silicon and metals, lower against the gas than experiments do, and was off by 0.38 eV on average (76% of their mean size, or 3.7 decades in a rate at 250 °C), and rev-vdW-DF2 by 0.30 eV (59%). A second check judged r²SCAN+rVV10's mean errors by pass marks that we fixed beforehand. Its measurements are mostly of small molecules, and its desorptions mostly of weakly bound ones, near 200 K. The 55 free-energy barriers to desorption from metals were 22% off, mostly too high, which passes, but is no better than guessing one value for all (rev-vdW-DF2 was 30% off, mostly too low, and misses). Without Au and Ag r²SCAN+rVV10's error is 32%, which would miss. The 31 on bare oxides and graphite were 18% off, which passes (rev-vdW-DF2 was 29% off, and misses). The 20 prefactors of desorption were 1.5 decades off, mostly too high, which only just passes, but is no better than guessing one value for all. The 16 free-energy barriers to a first reaction on metals were 26% off, mostly too low, which misses (rev-vdW-DF2 was 26% off, mostly too low, and misses). The 14 free-energy barriers to a layer's decomposition on metals were 51% off, mostly too high, which misses, and is no better than guessing one value for all (rev-vdW-DF2 was 50% off, and misses). The worst was four times too high, in a perfect layer that left its fragments no free site, and 3 more layers gave no value. The 10 chances that a precursor reacts at a collision were 4.2 decades off, too high in 8, which misses, and is no better than guessing one value for all (rev-vdW-DF2 was 4.0 decades off, too high in 8, and misses). About half of those references are our estimates from the dose that saturates a face, whereas the calculation is for its best site. The 12 chances that H₂ or CH₄ reacts at a collision with a metal were 1.6 decades off, too high in 12, which passes (rev-vdW-DF2 was 1.0 decades off, too high in 10, and passes). The 43 full layers' densities were 27% off, which misses. On metals the outcome was right for 42 of 43 molecules that react on heating, and 18 of 27 that leave whole, which misses. Another 5 of its slowest cases hadn't ended. No rate was checked for a precursor of Mo, Ru or Hf, on a native oxide, or for any precursor on a layer. The Si₃N₄ slab isn't in its lowest form. The values here count from the slab as it was prepared, unless they say otherwise.", "definitions": "Energies are electronic ones, in eV, with no zero-point term. A binding energy, a top and a reaction energy count from the surface and the molecule apart, and are negative where they lie lower. A reaction's top is its highest saddle, or what stands in for one, and its products may lie higher still. Its barrier is that top above the whole molecule's bound state, as it's given. No barrier was searched between that state and the gas or a path's start, so the desorption barrier is taken as the binding's size. A reaction's values are those of the site where its path was followed, and its product may lie lower at another. A table of the fastest reaction's rates takes each method's own fastest at each temperature. But on a layer each reaction's way in from the gas was followed too, and gives the top where it's the harder step. A layer's loss counts from the intact layer, with any co-reactant apart. It's that of one of the better-held molecules, so a weaker one may go sooner, and the last ones later. A method that has no value for it is given r²SCAN+rVV10's in the fates. Those and the uptakes are a freshly dosed layer's, before any co-reactant. A star marks what is bound to the surface, and ·H a molecule or ligand that has taken up a hydrogen.", "rates": {"about": "Rates are by transition-state theory, from each named method's energies on r²SCAN+rVV10's structures, with a value for each temperature. The spread is the range of the methods' logarithms. rev-vdW-DF2 and optB88-vdW are close kin, so their agreement shows little. Gases are ideal, with their translation, rigid rotation, symmetry number and spin. Calculated vibrations are r²SCAN+rVV10's harmonic ones, of the whole molecule and of the surface's light atoms that it engages. A small imaginary one counts as real, and any under 50 cm⁻¹ is raised to that. Estimated vibrations come from a rule of ours, which turns a gas's rigid motions into soft vibrations and is fitted to calculated ones, so their prefactors are only typical ones. On 919 calculated states, most of them outside that fit, it misses the free energy's thermal part by 12% on average (about 13-fold in a rate at 280 °C), and by far more with bulky ligands, so it's shifted to match a like calculated state where there is one. For a bulky precursor that is bonded or reacting on an insulator's layer, that shift instead comes from fits of ours to how tightly its structure is held, made on about 4,000 calculated states. With each face left out in turn, they miss those states' thermal part by 5% on average (about threefold in a rate at 250 °C). They're less sure in the most crowded states, and at a top that is no saddle. On a conductor's layer the same fits are used, and are less sure, since they were made on insulators. They're corrected there by half of their mean miss on the clean face, for that precursor or else for others. Every site is taken to cover 0.2 nm², to match the calculated one, to ignore its neighbours and to trap each molecule that strikes it while it's empty. Desorption follows from that by detailed balance. “At once” marks a constant over kT/h, about 10¹³ s⁻¹, where this theory fails and no spread is given. A reaction's rate is how fast an unreacted site is converted for good, if that were its only reaction. A product can fall back until its by-product leaves, or until a further step uses it up, which is assumed to take a second. Only the time that a site spends unreacted is counted, so a rate can exceed that step's. A reaction with no barrier, whose product lies below the bound molecule, is taken straight from the gas, with no wait as that molecule, so its rate is an upper limit. A layer's group that leaves as a molecule counts as lost only once it's in the gas. An H atom that splits off an arriving molecule on a metal is assumed not to return. The rate includes the wait for a molecule, so it can't exceed the collisions, and methods that all reach that limit may still differ on the barrier. Tunnelling, other conformers and a weakly bound molecule's free gliding are left out, so the spread isn't the whole error. These are single steps on an ideal face, and not rates of growth.", "celsius": [150, 250, 350], "pressures_Pa": {"precursor": 10, "inhibitor": 100, "co-reactant": 100}}, "surfaces": {"W(110)": {"is": "bare W(110)", "work_function_eV": {"r²SCAN+rVV10": 4.99}}, "Si₃N₄": {"is": "amorphous Si₃N₄ with 4.3 NH₂ and 4.3 NH per nm²", "note": "This is one patch of 1.2 nm² of one glass, whose sites differ from each other and from other patches'. Its top has tetrahedra that share an edge, which may be unusually reactive.", "slab's_band_edges_from_the_vacuum_eV": {"r²SCAN+rVV10": {"highest_filled": -4.53, "lowest_empty": -0.76}, "HSE06-D3(BJ)": {"highest_filled": -5.15, "lowest_empty": -0.75}}}}, "precursor_on_the_clean_surfaces": {"W(110)": {"cell": "1.13 nm², 64 atoms before the gas, 3×3 k-points and 540 eV", "doubts": ["Some of these results are doubtful; see the notes after them."], "whole_molecule": {"held_by": "2 bonds between its Si and the face's W and 4 bonds between its O and the face's W", "shortest_distances_Å": {"its Si to the face's W": 2.66, "its O to the face's W": 2.16}, "its_most_stretched_bond": "Si–O, by 22%", "bader_charge_of_the_bound_molecule_e": -1.03, "binding_energy_eV": {"r²SCAN+rVV10": -2.05, "rev-vdW-DF2": -1.57, "optB88-vdW": -1.61, "spread": "0.48 eV (23%)"}, "vibrations": "calculated", "desorption": {"log10_prefactor_per_second_at_250_C": 20.9, "log10_rate_constant_per_second": {"r²SCAN+rVV10": [-3.9, 0.8, 4.0], "rev-vdW-DF2": [1.8, 5.5, 7.9], "optB88-vdW": [1.3, 5.1, 7.6], "spread": [5.7, 4.7, 3.9]}}}, "fastest_reaction_by_r²SCAN+rVV10_at_250_C": {"equation": "Si(OH)(OtBu)₃ → Si(OH)(OtBu)₂* + OtBu*", "doubts": ["Some of these results are doubtful; see the notes after them."], "sort": "scission of its Si–OtBu bond", "lengths_at_its_top_Å": {"Si–O, parting": 1.96}, "bader_charge_of_the_gas's_atoms_at_its_end_e": -1.26, "reaction_energy_eV": {"r²SCAN+rVV10": -3.33, "rev-vdW-DF2": -2.8, "optB88-vdW": -2.87, "spread": "0.53 eV (16%)"}, "vibrations": "calculated and estimated", "log10_prefactor_per_second_at_250_C": 12.8, "notes_on_the_results": {"doubts": ["On its path the molecule comes near its periodic image, so the values include that contact.", "Its reaction energy is that of a lower form of the product, to which no way was calculated."]}}, "other_reactions": [{"equation": "Si(OH)(OtBu)₃ → Si(OtBu)₃* + OH*", "doubts": ["Some of these results are doubtful; see the notes after them."], "r²SCAN+rVV10": {"reaction_energy_eV": -2.61}, "notes_on_the_results": {"doubts": ["On its path the molecule comes near its periodic image, so the values include that contact."]}}, {"equation": "Si(OH)(OtBu)₃ → C₁₂H₂₇O₄Si* + H*, by C–H scission", "doubts": ["Some of these results are doubtful; see the notes after them."], "r²SCAN+rVV10": {"reaction_energy_eV": -2.7}, "notes_on_the_results": {"doubts": ["On its path the molecule comes near its periodic image, so the values include that contact."]}}], "notes_on_the_results": {"doubts": ["The bound molecule comes within 2.5 Å of its periodic image, so its energy includes that contact.", "The bound molecule has a bond far longer than in the gas (Si–O, by 22%), so it's only loosely called whole."]}}, "Si₃N₄": {"cell": "1.16 nm², 105 atoms before the gas, 1×1 k-points and 540 eV", "doubts": ["Some of these results are doubtful; see the notes after them."], "whole_molecule": {"held_by": "1 hydrogen bond between its H and the face's N and 1 hydrogen bond between its O and the face's H", "shortest_distances_Å": {"its H to the face's N": 1.81, "its O to the face's H": 2.13}, "its_most_stretched_bond": "O–H, by 4%", "bader_charge_of_the_bound_molecule_e": -0.05, "binding_energy_eV": {"r²SCAN+rVV10": -1.44, "rev-vdW-DF2": -1.31, "optB88-vdW": -1.69, "HSE06-D3(BJ)": -1.58, "ωB97M-V": -1.52, "spread": "0.38 eV (26%)"}, "vibrations": "calculated", "desorption": {"log10_prefactor_per_second_at_250_C": 19.6, "log10_rate_constant_per_second": {"r²SCAN+rVV10": [3.5, 6.6, 8.7], "rev-vdW-DF2": [5.0, 7.8, 9.7], "optB88-vdW": [0.6, 4.2, 6.7], "HSE06-D3(BJ)": [1.8, 5.3, 7.6], "ωB97M-V": [2.6, 5.8, 8.1], "spread": [4.4, 3.6, 3.0]}}}, "fastest_reaction_by_r²SCAN+rVV10_at_250_C": {"equation": "Si(OH)(OtBu)₃ → C₁₂H₂₇O₄Si* + H*, by O–H scission, opening one of the face's Si–N bonds", "doubts": ["Some of these results are doubtful; see the notes after them."], "sort": "scission of its O–H bond", "lengths_at_its_top_Å": {"O–H, parting": 1.91, "N–Si, parting": 1.84, "H–N, forming": 1.04, "O–Si, forming": 2.93}, "bader_charge_of_the_gas's_atoms_at_its_end_e": -0.44, "reaction_energy_eV": {"r²SCAN+rVV10": -1.85, "rev-vdW-DF2": -1.64, "optB88-vdW": -2.09, "HSE06-D3(BJ)": -1.88, "ωB97M-V": -1.95, "spread": "0.45 eV (24%)"}, "vibrations": "calculated", "log10_prefactor_per_second_at_250_C": 12.6, "notes_on_the_results": {"doubts": ["By r²SCAN+rVV10 at 250 °C its product mostly falls back, so its rate rests on the assumed further step, and would be higher if that is quicker.", "On its path the molecule comes near its periodic image, so the values include that contact.", "A path with a saddle 0.13 eV lower was passed over, for its poorer product or its other stages.", "Its reaction energy is that of a lower form of the product, to which no way was calculated."]}}, "other_reactions": [{"equation": "NH₂* + Si(OH)(OtBu)₃ → C₁₂H₂₇O₄Si* + NH₃", "doubts": ["Some of these results are doubtful; see the notes after them."], "r²SCAN+rVV10": {"reaction_energy_with_the_by_product_in_the_gas_eV": -1.51, "the_same_with_the_product_settled_to_a_lower_form_which_the_rates_do_not_use_eV": -1.71}, "notes_on_the_results": {"doubts": ["Another proposed path, which might be lower, came to nothing in DFT.", "On its path the molecule comes near its periodic image, so the values include that contact."]}}], "notes_on_the_results": {"doubts": ["The bound molecule comes within 2.7 Å of its periodic image, so its energy includes that contact."]}}}, "inhibitor_on_the_clean_surfaces": {"W(110)": {"cell": "1.13 nm², 64 atoms before the gas, 3×3 k-points and 510 eV", "whole_molecule": {"held_by": "2 bonds between its S and the face's W", "shortest_distances_Å": {"its S to the face's W": 2.42}, "bader_charge_of_the_bound_molecule_e": -0.22, "binding_energy_eV": {"r²SCAN+rVV10": -2.16, "rev-vdW-DF2": -1.87, "optB88-vdW": -1.83, "spread": "0.33 eV (15%)"}, "vibrations": "calculated", "desorption": {"log10_prefactor_per_second_at_250_C": 18.3, "log10_rate_constant_per_second": {"r²SCAN+rVV10": [-6.5, -1.8, 1.4], "rev-vdW-DF2": [-3.0, 1.1, 3.8], "optB88-vdW": [-2.5, 1.5, 4.2], "spread": [4.0, 3.3, 2.8]}}}, "fastest_reaction_by_r²SCAN+rVV10_at_250_C": {"equation": "BuSH → SBu* + H*, by S–H scission", "doubts": ["Some of these results are doubtful; see the notes after them."], "sort": "scission of its S–H bond", "bader_charge_of_the_gas's_atoms_at_its_end_e": -1.09, "vibrations": "calculated", "notes_on_the_results": {"doubts": ["No barrier was found on the path to its product, so its rate is an upper limit."]}}, "other_reactions": [{"equation": "BuSH → C₄H₉* + S* + H*, in which further bonds part too", "doubts": ["Some of these results are doubtful; see the notes after them."], "notes_on_the_results": {"doubts": ["Bonds other than its own changed too, and the energies include that.", "A path with a saddle 0.62 eV lower was passed over, for its poorer product or its other stages.", "Its reaction energy is that of a lower form of the product, to which no way was calculated."]}}]}, "Si₃N₄": {"cell": "1.16 nm², 105 atoms before the gas, 1×1 k-points and 510 eV", "whole_molecule": {"held_by": "1 hydrogen bond between its H and the face's N and 1 hydrogen bond between its S and the face's H", "shortest_distances_Å": {"its H to the face's N": 2.03, "its S to the face's H": 2.5}, "bader_charge_of_the_bound_molecule_e": -0.04, "binding_energy_eV": {"r²SCAN+rVV10": -0.77, "rev-vdW-DF2": -0.71, "optB88-vdW": -0.87, "HSE06-D3(BJ)": -0.88, "ωB97M-V": -0.77, "spread": "0.17 eV (22%)"}, "vibrations": "calculated", "desorption": {"log10_prefactor_per_second_at_250_C": 17.4, "log10_rate_constant_per_second": {"r²SCAN+rVV10": [9.4, 10.9, 11.9], "rev-vdW-DF2": [10.1, 11.5, 12.4], "optB88-vdW": [8.2, 9.9, 11.1], "HSE06-D3(BJ)": [8.0, 9.8, 11.0], "ωB97M-V": [9.4, 10.9, 11.9], "spread": [2.1, 1.7, 1.4]}}}, "fastest_reaction_by_r²SCAN+rVV10_at_250_C": {"equation": "NH₂* + BuSH → SBu* + NH₃", "sort": "condensation of its S–H with the face's N–H group", "lengths_at_its_top_Å": {"S–H, parting": 2.42, "H–N, forming": 1.02, "Si–S, forming": 2.84}, "reaction_energy_with_the_by_product_in_the_gas_eV": {"r²SCAN+rVV10": -0.19, "rev-vdW-DF2": -0.22, "optB88-vdW": -0.29, "HSE06-D3(BJ)": -0.34, "ωB97M-V": -0.2, "spread": "0.15 eV (79%)"}, "the_same_with_the_product_settled_to_a_lower_form_which_the_rates_do_not_use_eV": {"r²SCAN+rVV10": -0.32, "rev-vdW-DF2": -0.33, "optB88-vdW": -0.42, "HSE06-D3(BJ)": -0.46, "ωB97M-V": -0.36, "spread": "0.14 eV (44%)"}, "desorption_barrier_of_the_by_product_eV": {"r²SCAN+rVV10": 0.54, "rev-vdW-DF2": 0.51, "optB88-vdW": 0.57, "HSE06-D3(BJ)": 0.56, "ωB97M-V": 0.55, "spread": "0.06 eV (11%)"}, "vibrations": "calculated", "log10_prefactor_per_second_at_250_C": 11.6}, "other_reactions": [{"equation": "BuSH → SBu* + H*, by S–H scission, opening one of the face's Si–N bonds", "notes_on_the_results": {"doubts": ["At 250 °C its product mostly falls back."]}}]}}, "inhibitor_layers": {"W(110)": {"form": "a layer of C₄H₉S from BuSH, held by S–W bonds (BuSH → C₄H₉S* + ½ H₂)", "molecules_in_the_cell": 9, "molecules_per_nm2": 6.1, "height_Å": 8.1, "bonds_to_the_face": {"S–W": {"for_each_molecule": 2.9, "mean_Å": 2.48}}, "share_of_the_face_hidden_from_above": 0.99, "widest_opening_from_above_Å": 0.4, "widest_opening_with_one_missing_Å": 3.0, "energy_of_adding_the_first_eV": {"r²SCAN+rVV10": -2.84, "rev-vdW-DF2": -2.58, "optB88-vdW": -2.56, "spread": "0.28 eV (10%)"}, "loss_by_heat": {"equation": "C₄H₉S* → C₄H₉* + S*", "doubts": ["Some of these results are doubtful; see the notes after them."], "vibrations": "calculated and estimated", "notes_on_the_results": {"doubts": ["By r²SCAN+rVV10 at 250 °C its product mostly falls back, so its rate of crossing is an upper limit on its decomposing by this path.", "In C₄H₉S* → C₄H₉* + S* nothing was followed to the gas. Its products were reached by no joined path, and may still lie far above their lowest places. So the molecule may decompose nearly as fast as it crosses that top.", "Its reaction energy is that of a lower form of the product, to which no way was calculated.", "The layer is crowded, in that its weakest molecule gains 0.6 eV less than a lone one in r²SCAN+rVV10. Any one molecule's loss can relieve that, so a fast loss may only thin the layer."]}}, "loss_by_H₂O": {"equation": "C₄H₉S* + H₂O → BuSH + OH*", "doubts": ["Some of these results are doubtful; see the notes after them."], "note": "In r²SCAN+rVV10 its top is crossed far faster than this, and the rate is set by the escape of what leaves.", "vibrations": "calculated", "notes_on_the_results": {"doubts": ["This is of H₂O's binding. The face has rearranged under the bound molecule, in that 1 of its W–S bonds parted. The binding includes that, and no barrier to it was searched for.", "The layer is crowded, in that its weakest molecule gains 0.6 eV less than a lone one in r²SCAN+rVV10. Any one molecule's loss can relieve that, so a fast loss may only thin the layer."]}}}, "Si₃N₄": {"height_Å": 4.0, "bonds_to_the_face": {"S–Si": {"for_each_molecule": 1.0, "mean_Å": 2.16}}, "share_of_the_face_hidden_from_above": 0.75, "widest_opening_with_one_missing_Å": 5.9, "face's_protons_left_in_the_cell": {"N–H": 9}, "energy_of_adding_the_first_eV": {"r²SCAN+rVV10": -0.42, "rev-vdW-DF2": -0.42, "optB88-vdW": -0.54, "HSE06-D3(BJ)": -0.61, "ωB97M-V": -0.45, "spread": "0.19 eV (45%)"}, "notes_on_the_results": {"doubts": ["By r²SCAN+rVV10 this form wouldn't be taken up in 100 s at 100 Pa and then stay for a second, between 100 and 300 °C, so the layer may not form."]}}}, "precursor_on_a_full_layer": {"W(110)": {"note": "These take the layer as given, though r²SCAN+rVV10 doesn't show it to stay at 150 or 250 or 350 °C.", "cell": "1.48 nm², with 210 atoms in the slab and its layer, 2×2 k-points and a cutoff of 540 eV", "not_searched": ["The clean face's reaction Si(OH)(OtBu)₃ → C₁₂H₂₇O₄Si* + H*, by C–H scission wasn't searched here."], "whole_molecule": {"held_by": "no bond or hydrogen bond, going by distances", "shortest_distances_Å": {"its H to an inhibitor's H": 1.9}, "height_of_its_Si_above_the_undisturbed_layer's_highest_heavy_atom_Å": 3.1, "bader_charge_of_the_bound_molecule_e": 0.0, "binding_energy_eV": {"r²SCAN+rVV10": -0.63, "rev-vdW-DF2": -0.55, "optB88-vdW": -0.88, "spread": "0.33 eV (52%)"}, "vibrations": "estimated", "desorption": {"log10_rate_constant_per_second": {"r²SCAN+rVV10": ["at once", "at once", "at once"], "rev-vdW-DF2": ["at once", "at once", "at once"], "optB88-vdW": [10.5, 12.3, "at once"]}}}}, "Si₃N₄": "It wasn't calculated, since this layer isn't shown to stay at any of these temperatures, by any of the methods."}, "precursor_on_a_layer_with_one_molecule_missing": {"W(110)": {"note": "These take the layer as given, though r²SCAN+rVV10 doesn't show it to stay at 150 or 250 or 350 °C.", "cell": "1.48 nm², with 196 atoms in the slab and its layer, 2×2 k-points and a cutoff of 540 eV", "not_searched": ["The clean face's reaction Si(OH)(OtBu)₃ → C₁₂H₂₇O₄Si* + H*, by C–H scission wasn't searched here."], "whole_molecule": {"held_by": "no bond or hydrogen bond, going by distances", "shortest_distances_Å": {"its H to an inhibitor's H": 2.0}, "height_of_its_Si_above_the_undisturbed_layer's_highest_heavy_atom_Å": 2.4, "bader_charge_of_the_bound_molecule_e": 0.0, "binding_energy_eV": {"r²SCAN+rVV10": -0.75, "rev-vdW-DF2": -0.65, "optB88-vdW": -1.01, "spread": "0.36 eV (48%)"}, "vibrations": "estimated", "desorption": {"log10_rate_constant_per_second": {"r²SCAN+rVV10": [12.1, "at once", "at once"], "rev-vdW-DF2": ["at once", "at once", "at once"], "optB88-vdW": [9.0, 11.0, 12.4]}}}, "notes_on_the_results": {"doubts": ["The search met a form of the layer that lies 0.20 eV below the one that it was given, and its energies count from that."]}}, "Si₃N₄": "It wasn't calculated, since this layer isn't shown to stay at any of these temperatures, by any of the methods."}, "comparison": {"about": "These are calculated steps on ideal slabs, and no forecast of whether or where a film grows, even where the methods agree. A rule that we built on such steps called 22 of 50 published cases of selective deposition rightly (44%), where always saying “no selectivity” gets 25. What follows comes from the same states as the rates above. The precursor's uptake is how often an empty site gains it for at least a second. Where the bound molecule stays that long, every collision is assumed to count, less any that a calculated saddle before that state turns back. Otherwise it's the collisions times the chance of its likeliest reaction that leaves its central atom there. It has a range where a product can fall back or carry that atom off, or where the whole molecule, if it ignored its neighbours, would fill most sites but leaves within a second, as the further step that uses that state up takes a second or no time. Where r²SCAN+rVV10 has a by-product leave within that second, its calculated exit is the further step, and gives no range. By our own criterion the inhibitor stays where a lone molecule takes the layer's form within 100 s at 100 Pa, and then can't return to the gas within a second. A form that loses an H to a metal, or an acidic one to a bare metallic nitride's N or a metal's adsorbed O (whose hop to the metal is assumed), stays instead unless it's over 0.2 eV uphill in free energy, with that H adsorbed or gone as H₂ at 0.1 Pa, and always where we lack the H's energy. The layer is then taken to be complete, unless heat removes one of its molecules, or takes one over the top of a scission on a metal (other than a β hydrogen's), within a second, which may only thin it, and the precursor then has no rate. Nor has it where a form that wouldn't last crosses such a top, or loses one of two fragments other than H, sooner than it returns to the gas. Otherwise, where no form stays the surface is taken to be clean, though a few molecules may still break there, and where only another form does, whose layer wasn't calculated, the precursor has no rate. A layer is full by our own cut-off on what a further molecule gains, and a missing molecule's site is as it was before the inhibitor came. Further bonds, cross-links and reactions of a molecule's leftover ligands are left out, and only a few sorts of loss were searched. A form that has given off a by-product is assumed not to return, though on a hydroxylated oxide it might, by taking a neighbouring OH's proton.", "the_inhibitor's_fate": {"W(110)": {"r²SCAN+rVV10": ["thins or decomposes", "thins or decomposes", "thins or decomposes"], "rev-vdW-DF2": ["thins or decomposes", "thins or decomposes", "thins or decomposes"], "optB88-vdW": ["thins or decomposes", "thins or decomposes", "thins or decomposes"]}, "Si₃N₄": {"r²SCAN+rVV10": ["reacts too slowly to stay", "reacts too slowly to stay", "reacts too slowly to stay"], "rev-vdW-DF2": ["reacts too slowly to stay", "reacts too slowly to stay", "reacts too slowly to stay"], "optB88-vdW": ["reacts too slowly to stay", "reacts too slowly to stay", "reacts too slowly to stay"], "HSE06-D3(BJ)": ["reacts too slowly to stay", "reacts too slowly to stay", "reacts too slowly to stay"], "ωB97M-V": ["reacts too slowly to stay", "reacts too slowly to stay", "reacts too slowly to stay"]}}, "log10_of_the_precursor's_uptake_on_W(110)_over_that_on_Si₃N₄": {"without the inhibitor": {"r²SCAN+rVV10": ["0.0 to 1.6", 3.5, "3.3 to 6.1"], "rev-vdW-DF2": [2.5, "3.2 to 5.5", "3.8 to 7.8"], "optB88-vdW": [0.0, "0.1 to 1.1", "0.6 to 4.1"], "spread": [2.5, 4.4, 3.7]}}, "at_250_C": {"without the inhibitor": "By r²SCAN+rVV10, on W(110) the precursor is taken up by reacting (Si(OH)(OtBu)₃ → Si(OH)(OtBu)₂* + OtBu*), at about 10^4 s⁻¹. On Si₃N₄ the precursor is taken up by reacting (Si(OH)(OtBu)₃ → C₁₂H₂₇O₄Si* + H*, by O–H scission, opening one of the face's Si–N bonds), at about 10^1 s⁻¹. On Si₃N₄ that reaction may have an easier way than the one that is given, so the rate may be too low. Its calculated uptake is at least tenfold faster on W(110) by r²SCAN+rVV10 and rev-vdW-DF2, but left undecided between the two by optB88-vdW. It's over 1 s⁻¹ on both by r²SCAN+rVV10 and optB88-vdW."}}, "run_times": {"about": "Measured hours of all the calculations that this pair draws on, most of which other records share. A card is a GPU.", "programs": ["dft", "dft", "PET-MAD-S 1.6.0", "simple-dftd3 1.7"], "r²SCAN+rVV10": {"core_hours": 2183.52}, "rev-vdW-DF2": {"core_hours": 265.25}, "optB88-vdW": {"core_hours": 258.88}, "HSE06-D3(BJ)": {"core_hours": 24.74, "card_hours": 0.07}, "ωB97M-V": {"core_hours": 59.44, "card_hours": 0.13}, "searches, and other runs": {"core_hours": 938.36, "card_hours": 0.33}}}